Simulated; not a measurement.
{"formula": "BaY2F8", "space_group": "P4/mmm", "property": "band gap under pressure", "method": {"name": "r²SCAN, from cells of slightly less and more volume with the shape and atoms relaxed, at 0 K", "program": "dft", "known_error": "In our tests of r²SCAN on nine mostly stiff crystals without moments, the gap's dE/d ln V was on average 1.0 eV from the measured one and its dE/dP 7 meV per GPa, though a soft crystal's error per GPa can be many times that."}, "notes": ["The remaining notes are on the crystal's structure and ground state.", "The gap of a halide in r²SCAN is typically 25 to 35% too narrow, by our tests."], "structure": {"cell": {"a": 5.391, "c": 6.305}, "sites": [["Ba", "1a", 0, 0, 0], ["Y", "2e", 0, 0.5, 0.5], ["F", "8r", 0.2465, 0.2465, 0.2996]], "relaxed_in": "r²SCAN", "starting_structure": "a calculated one from the Alexandria database"}, "values": {"gap_slope_with_pressure_meV_per_GPa": 74.7, "gap_slope_with_log_volume_eV": -5.12, "least_direct_gap_slope_with_log_volume_eV": -5.12, "hydrostatic_bulk_modulus_GPa": 68.6}, "ground_state": {"method": "r²SCAN", "program": "dft", "energy_above_hull_meV_per_atom": 104, "band_gap_eV": 7.05, "magnetic_order": "none"}, "notes_on_the_results": {"notes": ["With 2% less and more volume (steps of 0.02 in ln V), and the shape and atoms relaxed, the pressure changes by +1.43 and −1.31 GPa, which is a bulk modulus of 68.6 GPa. Each 1% of volume changes a by 0.28% and c by 0.44%.", "The r²SCAN gap changes by +102 meV when squeezed and by −103 meV when stretched, so dE/d ln V is −5.12 eV and dE/dP is 74.7 meV per GPa.", "The gap stays direct, so the least direct gap has nearly the same slope.", "The remaining notes are on the crystal's structure and ground state.", "The crystal lies 104 meV per atom above another structure of this formula, one from the Materials Project in space group C2/m."]}, "run_times": {"this_property": ["r²SCAN relaxation in a fixed cell, 5 runs (11 atoms, 200 k-points): from 5 s (1 step) to 9 s (2 steps) on 16 vCPUs (Intel Xeon), summing to 39 s.", "r²SCAN single point with band energies, 3 runs (11 atoms, 54 k-points, bands at 29 k-points): 10 to 11 s each on 4 vCPUs (Intel Xeon), summing to 31 s.", "Together these used 12 vCPU-minutes."]}}